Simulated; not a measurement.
{"film": "amorphous Al₂SiO₅", "guest": "Ru", "charge": "0", "method": "Plane-wave PAW DFT in our DFT code, at Γ, in fixed periodic cells with one added atom of the guest. Many starts were proposed by a learned potential, and r²SCAN found every structure here, with a cutoff of 330 eV, coarse grids and a held total spin. Energies are single points at those structures, with a free spin and the program's search for lower electronic states, in r²SCAN, r²SCAN+rVV10 and PBEsol at 570 eV, and in HSE06 and DD-PBE0 at 510 eV. (The cutoffs are smooth, and the program's warnings quote their upper ends, 10% higher.) Another method may prefer another site, spin or path than r²SCAN's. DD-PBE0 is PBE0 with 1/ε∞ of exact exchange, here 0.39. A full shell with a wide gap was tested for a magnetic state only in r²SCAN. There is no spin–orbit coupling, and no thermal or zero-point term. A cell's highest filled and lowest empty Kohn–Sham levels are given where they lie at the guest, shifted for its images, which can put them outside the gap.", "cells": "The film is modelled by 6 periodic cells, with no surface, which were chosen from 8 for a low energy, a wide gap and few dangling bonds. First the learned potential PET-MAD-S 1.6 quenched them from the melt at a median rate of about 70 K/ps, with springs to keep hot anions from pairing. r²SCAN, in an earlier build of our DFT code, then aged each by keeping whichever of over 100 local disturbances lowered it, and r²SCAN+rVV10 relaxed it to zero stress. This record uses 2 of them.", "check_against_measurements": "This film and charge haven't been checked. In the method's main check, which it missed, singly charged ions' barriers in SiO₂ and As₂Se₃ were about a quarter too low. Six looser comparisons were from 56% too low to 31% too high, and four disputed or doubtful measurements were missed by factors of 2 to 9.", "known_errors": "Cells' barriers scatter by a median 21% of their mean. A missed chain leaves a barrier too high, and a missed site too low. Searched twice as hard from another seed, 11 barriers under 2.8 eV moved by a mean of 7% (37% at worst). Higher ones are usually too high: 11 moved by a mean of 12% (39% at worst), mostly downwards. The RPA, at r²SCAN's structures, differed from 113 full shells' barriers by a mean of 4%, and VASP's r²SCAN from 14 barriers by 1%. In cells four times as large, 9 barriers at charge +1 moved by a mean of 1.4%, and 3 other saddles weren't found again. Real films have rarer and deeper traps, and other defects, than a few small cells do.", "film_alone": {"atoms_in_a_cell": {"Al": 28, "O": 70, "Si": 14}, "density_g_per_cm3": 2.85, "r²SCAN_permittivity_at_Γ_as_a_median_of_three_cells": {"static": 6.53, "optical": 2.55}, "gap_at_Γ_eV": {"r²SCAN": 4.64, "r²SCAN+rVV10": 4.55, "PBEsol": 3.92, "HSE06": 5.75, "DD-PBE0": 7.94}}, "definitions": "A cell's barrier is the highest top on the lowest chain of hops found that takes the guest from its lowest site to a site at least 10 Å away, and counts from the lowest site. The search, in r²SCAN, pulled the guest from the low sites in many directions, ran elastic bands between some of them, converged the saddles that mattered, and relaxed to both sides of each. The other methods were run only at the first site and r²SCAN's one or two highest tops, so they can miss their own highest. It's that atom's own barrier, with no field and no other defect. The charge is the whole cell's, and the barrier has no correction for its images. The film's strain energy is that of its atoms as they stand, with the guest taken away, over the untouched film. Its lasting change compares the last site with the first, each emptied and relaxed. Two of the film's atoms count as bonded up to 0.33 Å over their covalent radii's sum, unless both are Si, Ge, B or P and they share two or more N, O or C neighbours. A bond is listed as broken or made only if their distance also changes by over 0.5 Å, and a metal's contacts with metals, Si or Ge aren't listed.", "this_charge's_mean_energy_over_the_stablest_at_mid-gap_eV": {"r²SCAN": 0.0, "HSE06": 0.4}, "mean_barrier_eV": {"r²SCAN": 2.94, "r²SCAN+rVV10": 2.92, "PBEsol": 2.59, "HSE06": 2.91, "DD-PBE0": 3.0}, "methods_spread_percent_of_r²SCAN's": 14, "methods_agree_on_the_cells'_order": false, "rates": {"about": "log₁₀ of the rate a second of such a move, from each method's mean barrier, with an assumed prefactor of 10¹³ a second, no field, and the film and the charge unchanged. An error of 0.2 eV is 1.5 powers of ten at 400 °C.", "100 °C": {"r²SCAN": -26.7, "r²SCAN+rVV10": -26.4, "PBEsol": -22.0, "HSE06": -26.3, "DD-PBE0": -27.5, "r²SCAN's_slowest_and_fastest_cells": [-27.6, -25.7]}, "400 °C": {"r²SCAN": -9.0, "r²SCAN+rVV10": -8.9, "PBEsol": -6.4, "HSE06": -8.8, "DD-PBE0": -9.5, "r²SCAN's_slowest_and_fastest_cells": [-9.5, -8.5]}}, "by_cell": {"cell 1": {"search": "9 paths that a learned potential proposed, 547 pulls (30 of them drawing together atoms of the film that had lost a bond) and 22 bands met 276 sites and 63 converged saddles, in 22,612 force calls, of which the last 7,856 gained little or nothing.", "barrier_eV": {"PBEsol": 2.18, "HSE06": 2.87, "DD-PBE0": 3.09}, "r²SCAN": {"lowest_site": {"film's_bonds_changed": {"broken": {"Al–O": 6, "Si–O": 2}, "made": {"Al–O": 3, "Si–O": 1}}, "neighbours_Å": "O 2.14, O 2.15, O 2.18, Si 2.27, O 2.35", "guest's_Bader_charge_e": 0.27, "cell's_moment_μB": 0, "highest_filled_level": {"over_the_film's_valence_edge_eV": 1.61, "share_on_the_guest": 0.83}, "lowest_empty_level": {"over_the_film's_valence_edge_eV": 3.8, "share_on_the_guest": 0.66}, "film's_strain_energy_eV": 5.75, "atoms_within_3.6_Å_of_the_guest_xyz": "O 1.22 1.56 0.80; O -0.70 0.24 2.02; O -1.12 -1.75 -0.66; Si -2.10 0.75 -0.41; O 1.74 -0.18 -1.57; Al 0.01 1.88 2.03; Si -1.56 -1.37 -2.19; Si 2.46 -1.58 -1.02; Al -2.25 -0.72 2.19; O -0.41 -0.82 -3.09; O 1.34 -2.78 -0.94; O -2.74 -0.22 -1.72; O -3.13 0.30 0.88; O 3.04 -1.32 0.46; Si 2.24 2.51 -0.03; O 1.37 2.79 -1.41; O -2.50 2.32 -0.56; Al -0.79 -3.40 -0.19; Al 2.27 1.36 -2.37"}, "highest_top": {"distance_from_the_lowest_site_Å": 4.9, "film's_bonds_changed_since_then": {"broken": {"Al–O": 3, "Si–O": 1}, "made": {"Al–O": 8, "Si–O": 2}}, "neighbours_Å": "O 2.12, O 2.18, O 2.32, O 2.33, Si 2.34, Al 2.43, Si 2.45, O 2.70", "guest's_Bader_charge_e": -0.08, "cell's_moment_μB": 0.0, "highest_filled_level": {"over_the_film's_valence_edge_eV": 2.41, "share_on_the_guest": 0.74}, "lowest_empty_level": {"over_the_film's_valence_edge_eV": 4.29, "share_on_the_guest": 0.68}, "film's_strain_energy_eV": 2.5, "atoms_within_3.6_Å_of_the_guest_xyz": "O -1.35 -1.28 -1.01; O 1.30 -1.62 0.65; O 2.01 1.08 0.44; O -1.40 1.85 0.20; Si -0.39 -0.62 -2.22; Al 1.71 -0.16 1.71; Si -0.14 -1.81 1.65; O -0.11 1.04 -2.44; O 0.12 -0.50 2.65; Al -0.85 2.28 -1.39; O -1.74 -2.23 1.44; Al -2.69 -1.71 -0.01; O 0.81 -1.57 -2.74; O 0.76 3.04 -1.04; Si -1.19 2.75 1.57; Al 3.38 0.29 -0.83; Al 1.87 3.02 0.52"}, "hops": [{"top_eV": 2.04, "neighbours_at_the_top_Å": "O 2.14, O 2.19, O 2.26, Al 2.56, O 2.62", "next_site_eV": 0.12, "neighbours_there_Å": "O 2.08, O 2.11, O 2.14, O 2.16, Si 2.24, Al 2.61", "guest_moves_Å": 2.7, "film's_largest_move_Å": 1.7, "lesser_sites_passed": 5}, {"top_eV": 1.46, "neighbours_at_the_top_Å": "O 2.11, O 2.14, Si 2.36, O 2.45, O 2.67", "next_site_eV": 0.9, "neighbours_there_Å": "O 2.03, O 2.13, O 2.17, Si 2.21, O 2.25, Al 2.40, O 2.72", "guest_moves_Å": 1.7, "film's_largest_move_Å": 0.5, "lesser_sites_passed": 2}, {"neighbours_at_the_top_Å": "O 2.12, O 2.18, O 2.32, O 2.33, Si 2.34, Al 2.43, Si 2.45, O 2.70", "next_site_eV": 0.89, "neighbours_there_Å": "O 2.14, O 2.21, O 2.31, O 2.37, Al 2.49", "guest_moves_Å": 6.3, "film's_largest_move_Å": 0.9, "lesser_sites_passed": 7}, {"top_eV": 2.03, "neighbours_at_the_top_Å": "O 2.11, O 2.21, O 2.42, O 2.63, Al 3.22", "next_site_eV": 0.72, "neighbours_there_Å": "O 2.16, O 2.19, O 2.29, O 2.31, Al 2.31", "guest_moves_Å": 1.8, "film's_largest_move_Å": 1.0}, {"top_eV": 2.76, "neighbours_at_the_top_Å": "O 2.02, O 2.09, O 2.21, Al 2.68", "next_site_eV": 1.65, "neighbours_there_Å": "O 2.09, O 2.19, O 2.20, O 2.21, Al 2.32", "guest_moves_Å": 4.6, "film's_largest_move_Å": 0.5, "lesser_sites_passed": 2}, {"top_eV": 2.22, "top_is": "the highest point of a pull or a band, as no saddle converged", "neighbours_at_the_top_Å": "O 2.08, Si 2.33, O 2.40, Al 2.47, O 2.50, O 2.65", "next_site_eV": 1.87, "neighbours_there_Å": "O 2.08, O 2.14, O 2.28, Al 2.34, O 2.69", "guest_moves_Å": 1.1, "film's_largest_move_Å": 0.4}], "film's_bonds_changed_at_the_end": {"broken": {"Al–O": 3, "Si–O": 1}, "made": {"Al–O": 6, "Si–O": 2}}, "lasting_change_in_the_film_eV": -1.01}}, "cell 2": {"search": "13 paths that a learned potential proposed, 632 pulls (19 of them drawing together atoms of the film that had lost a bond) and 24 bands met 170 sites and 59 converged saddles, in 19,759 force calls, of which the last 7,463 gained little or nothing.", "barrier_eV": {"r²SCAN": 2.87, "r²SCAN+rVV10": 2.83, "PBEsol": 3.0, "HSE06": 2.95, "DD-PBE0": 2.91}, "r²SCAN": {"lowest_site": {"film's_bonds_changed": {"broken": {"Si–O": 1}}, "neighbours_Å": "O 2.15, O 2.17, O 2.17, O 2.22, Si 2.26", "guest's_Bader_charge_e": 0.0, "cell's_moment_μB": 0, "highest_filled_level": {"over_the_film's_valence_edge_eV": 1.9, "share_on_the_guest": 0.79}, "lowest_empty_level": {"over_the_film's_valence_edge_eV": 4.47, "share_on_the_guest": 0.56}, "film's_strain_energy_eV": 4.24, "atoms_within_3.6_Å_of_the_guest_xyz": "O 0.11 2.14 -0.16; O -2.05 0.55 -0.44; O 2.07 -0.58 0.31; O 0.18 -2.20 -0.27; Si -0.50 -0.20 2.20; Si 1.70 -1.81 -0.71; Al -1.62 2.26 -0.04; Al -2.68 -0.65 0.74; O 1.74 -1.14 -2.27; O 0.43 -1.36 2.80; O -2.11 -0.36 2.33; Al 1.66 2.81 0.25; O 2.13 1.80 1.75; Al 2.80 0.10 1.78; O -0.17 1.22 3.13; Al -1.22 -3.30 0.12; O -2.68 -2.30 0.09"}, "highest_top": {"distance_from_the_lowest_site_Å": 8.1, "film's_bonds_changed_since_then": {"made": {"Si–O": 1}}, "neighbours_Å": "O 2.10, O 2.25, Al 2.37, O 2.38, Al 2.41, O 2.54, O 2.59", "guest's_Bader_charge_e": 0.01, "cell's_moment_μB": 2.0, "guest's_Hirshfeld_moment_μB": 1.81, "highest_filled_level": {"over_the_film's_valence_edge_eV": 3.14, "share_on_the_guest": 0.69}, "film's_strain_energy_eV": 1.31, "atoms_within_3.6_Å_of_the_guest_xyz": "O 1.04 0.26 -1.81; O -0.76 1.74 -1.19; Al -0.80 0.10 -2.23; O -0.66 0.66 2.19; Al 1.06 1.91 -1.01; O 0.34 -2.49 0.37; O 2.40 -0.96 0.09; O -2.08 -1.56 1.59; Al 1.76 -2.06 1.48; Al 2.47 -0.80 -1.69; O 1.61 2.74 0.41; Si -2.06 -0.18 2.56; O -2.52 0.11 -2.25; Al -0.78 -2.97 1.72; Si 0.02 1.97 2.95; Si -1.87 2.93 -0.86"}, "hops": [{"top_eV": 2.35, "neighbours_at_the_top_Å": "O 2.11, O 2.41, O 2.50, O 2.57", "next_site_eV": 1.33, "neighbours_there_Å": "O 2.17, O 2.18, O 2.26, Al 2.33", "guest_moves_Å": 2.0, "film's_largest_move_Å": 1.2, "lesser_sites_passed": 5}, {"top_eV": 2.33, "neighbours_at_the_top_Å": "O 2.12, O 2.18, Al 2.30, O 2.36, O 2.69", "next_site_eV": 1.56, "neighbours_there_Å": "O 2.12, O 2.16, O 2.25, O 2.27, Al 2.47", "guest_moves_Å": 2.9, "film's_largest_move_Å": 0.5, "lesser_sites_passed": 3}, {"top_eV": 2.72, "top_is": "the highest point of a pull or a band, as no saddle converged", "neighbours_at_the_top_Å": "O 2.10, Si 2.16, O 2.22, O 2.29, O 2.46", "next_site_eV": 1.03, "neighbours_there_Å": "O 2.09, O 2.11, O 2.13, Si 2.19", "guest_moves_Å": 3.3, "film's_largest_move_Å": 0.9, "lesser_sites_passed": 4}, {"top_eV": 2.79, "neighbours_at_the_top_Å": "O 2.02, O 2.12, O 2.19, Al 2.47, Al 2.68", "next_site_eV": 1.33, "neighbours_there_Å": "O 2.15, O 2.21, O 2.24, O 2.25, Al 2.49, Al 2.51", "guest_moves_Å": 3.7, "film's_largest_move_Å": 0.8, "lesser_sites_passed": 4}, {"top_eV": 2.29, "neighbours_at_the_top_Å": "O 2.17, Al 2.28, O 2.33, O 2.38, O 2.55, O 2.66", "next_site_eV": 1.15, "neighbours_there_Å": "O 2.10, O 2.13, O 2.15, O 2.32, Si 2.46", "guest_moves_Å": 1.6, "film's_largest_move_Å": 0.8}, {"top_eV": 2.87, "neighbours_at_the_top_Å": "O 2.10, O 2.25, Al 2.37, O 2.38, Al 2.41, O 2.54, O 2.59", "next_site_eV": 2.03, "neighbours_there_Å": "O 2.10, Si 2.26, O 2.27, O 2.43, O 2.45, Al 2.66", "guest_moves_Å": 5.7, "film's_largest_move_Å": 1.0, "lesser_sites_passed": 4}], "film's_bonds_changed_at_the_end": {"broken": {"Si–O": 1}, "made": {"Si–O": 1}}, "lasting_change_in_the_film_eV": 0.0}}}, "doubts": ["Some of these results are doubtful; see the notes after them."], "notes_on_the_results": {"doubts": ["At the highest top in cell 2, the state in r²SCAN, r²SCAN+rVV10, HSE06 and DD-PBE0 has a moment of about 2 μB, but the structure was found with 0."]}, "run_times": ["further relaxations at one charge, in r²SCAN at the searches' cutoff, in our DFT code (113 atoms): 1,148 s on 16 vCPUs (AMD EPYC).", "a stretch of the search for hops, in r²SCAN at the searches' cutoff, in our DFT code (113 atoms): 2,942 s on 16 vCPUs (AMD EPYC).", "searches for saddles and their ends with a learned potential, and not DFT, 4 runs (113 atoms): 394 to 747 s each on one shared H100.", "saddles from proposed paths, in r²SCAN at the searches' cutoff, in our DFT code, 2 runs (113 atoms): 330 to 343 s each on one H100.", "a stretch of the search for hops, in r²SCAN at the searches' cutoff, in our DFT code, 3 runs (113 atoms): 475 to 2,110 s each on one H100.", "bands that could complete a lower chain, in r²SCAN at the searches' cutoff, in our DFT code (113 atoms): 77 s on one H100.", "single points in r²SCAN, with the search for lower states, in our DFT code, 7 runs (112 to 113 atoms): 39 to 1,465 s each on 8 vCPUs (AMD EPYC, Intel Xeon).", "single points in r²SCAN, then r²SCAN+rVV10, then PBEsol, with the search for lower states, in our DFT code, 5 runs (113 atoms): 286 to 2,297 s each on 8 vCPUs (AMD EPYC, Intel Xeon).", "single points in HSE06, then DD-PBE0, with the search for lower states, in our DFT code, 5 runs (113 atoms): 33 to 158 s each on one H100.", "relaxations of the film with the guest taken out, in r²SCAN at the searches' cutoff, in our DFT code, 2 runs (112 atoms): 235 to 308 s each on 4 vCPUs (AMD EPYC).", "further relaxations at one charge, in r²SCAN at the searches' cutoff, in our DFT code (113 atoms): 114 s on one H100."]}